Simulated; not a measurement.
{"formula": "Sr2Au5Ge", "space_group": "I4mm", "property": "optical response and colour of a metal", "method": {"name": "r²SCAN", "program": "dft", "known_error": "In our tests on 21 metals, its reflectance near 633 nm missed the measured one by 4 percentage points in the median, but by 19 to 28 in copper, TiN and AuAl₂, and in an earlier test by 38 in VN."}, "notes": ["The spectrum is that of independent particles, without local fields or spin–orbit coupling. The free electrons' damping isn't calculated, but taken as 0.1 eV. The transitions between bands are smeared by 0.1 eV, and their lifetimes, which would smooth peaks and dips, are left out.", "A reflectance is a flat surface's at normal incidence, and the colour is that of its mirror reflection in daylight. They and ε are means over polarisations. The film is free-standing and has that mean ε, and the sunlight is AM1.5G. The sphere is far smaller than the wavelength, and a value for a range is a mean over photon energy. The dip is the lowest clear local minimum from 390 to 750 nm, and its place is only rough.", "r²SCAN puts the filled d bands of Au too high, so any transitions from them begin too low, in a true metal by some tenths of an eV.", "The lowest plasmon is taken as the first energy at which ε₁ rises through zero with an ε₂ under 2, or under 5 if that zero is sharp. The strongest peak of energy loss can lie far higher. Over 8 eV ε₁ often grazes zero, so the plasmon can be many eV wide, and another zero could have counted. Its energy hasn't been tested against measurement."], "structure": {"cell": {"a": 6.473, "c": 9.712}, "sites": [["Sr", "4b", 0, 0.5, 0], ["Au", "2a", 0, 0, 0.0831], ["Au", "8c", 0.2352, 0.2352, 0.2551], ["Ge", "2a", 0, 0, 0.8307]], "relaxed_in": "r²SCAN", "starting_structure": "a calculated one from the Alexandria database"}, "values": {"unscreened_plasma_energy_of_free_electrons_eV": 3.78, "least_unscreened_plasma_energy_over_polarisations_eV": 2.59, "polarisation_of_plasmon_and_onset": "across c", "lowest_plasmon_eV": 9.72, "interband_onset_eV": null, "reflectance_percent": {"450 nm": 60, "550 nm": 53, "633 nm": 61, "650 nm": 61}, "permittivity_at_633_nm": {"ε1": -6.2, "ε2": 14}, "dip_in_reflectance": {"wavelength_nm": 540, "reflectance_percent": 53}, "interband_ε2": {"0.5 eV": 59, "0.75 eV": 51, "1 eV": 42, "1.25 eV": 26, "1.5 eV": 16, "2 eV": 13, "3 eV": 6.4, "5 eV": 4.3}, "plasmonic_quality_−ε1/ε2_at_633_nm": 0.44, "colour_CIELAB": {"L*": 80, "a*": 5, "b*": -4, "C*": 6}, "sunlight_absorbed_by_an_opaque_piece_percent": 38, "daylight_through_a_10_nm_film_percent": 32, "width_of_hyperbolic_range_eV": 0.0, "absorption_of_a_small_sphere_in_water_um2_per_um3": {"400 to 700 nm": 24, "700 to 1350 nm": 5.8}, "mean_interband_ε2_from_800_to_2500_nm": 38}, "ground_state": {"method": "r²SCAN", "program": "dft", "energy_above_hull_meV_per_atom": 99, "magnetic_order": "none"}, "notes_on_the_results": {"notes": ["The free electrons' plasma energy is 3.78 eV (4.3 across c and 2.6 along c). The plasmon is given for light polarised across c, where the crystal conducts best. That polarisation's ε₁ first rises through zero at 4.43 eV, but with an ε₂ of 3.9 that is too damped to count as a plasmon. With such a loss a zero counts only if its width is under a fifth of its energy, and this one's width is 2.61 eV. The lowest zero that is sharp, or has little loss, is the plasmon at 9.72 eV.", "Up to 8 eV, the mean ε₂ of the transitions between bands has a local peak of 4.9 at 5.4 eV. For light polarised across c, the ε₂ of the transitions between bands is already over 1 at 0.3 eV, the lowest energy that is looked at, so no onset is given. A clear window, in which it stays under 1 just above the plasmon, is looked for only where the plasmon lies under 5 eV.", "At 633 nm, by axis, ε is −11 + 13i across c and 3.0 + 16i along c. Depending on the polarisation, it reflects 67% across c and 48% along c, a contrast of 20 points by the unrounded values.", "Between 0.5 and 5 eV, a small sphere of it in water absorbs with its most prominent peak at 3.64 eV, where its cross-section for each volume is 86 μm² per μm³ and ε is −2.3 + 4.2i for the polarisation that absorbs most. The sphere's plasmon needs ε₁ near −3.5 and a small ε₂.", "From 5.30 eV to 6.33 eV, ε₁ is negative for one polarisation and positive for another, and that is the widest of several such stretches. But to count as hyperbolic it has to be larger in size than ε₂ in both, and no such range is 0.05 eV wide. Within that stretch it comes nearest at 5.86 eV, where ε is −0.91 + 4.1i across c and 1.3 + 5.8i along c."]}, "run_times": {"this_property": ["r²SCAN single point with independent-particle optics (8 atoms, 7×7×7 k-mesh, 133 bands, k·p interpolation between the k-points): 3.0 min on 4 vCPUs (Intel Xeon)."]}}